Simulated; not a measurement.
{"formula": "C24H24B2O6", "space_group": "P-1", "property": "Bader charges", "method": {"name": "r²SCAN+rVV10, with Bader's analysis of the density", "program": "our DFT code", "known_error": "In our tests on over 100 crystals, our DFT code's and VASP's mean charges of an element differed by 0.01 e in the median, and by about 0.3 e at most, in perchlorates, where our DFT code's match a calculation with all the electrons."}, "notes": ["Sites are numbered by element in the order of the structure's list, and are given only where an element's atoms differ by 0.05 e or more.", "A Bader charge is not an oxidation state: in a salt it's usually smaller, and in an alloy it also counts how the atoms share the space.", "Our own script averages the atoms' charges, and gives any maximum of the density on a bond between two like atoms of a non-metal or metalloid to those atoms.", "The remaining notes are on the crystal's structure and ground state.", "In a crystal of molecules, the gap in r²SCAN+rVV10 was typically 35 to 45% narrower than by G₀W₀ in our tests."], "values": {"mean_charges_e": {"C": 0.09, "H": 0.04, "B": 2.25, "O": -1.3}, "charges_of_unlike_sites_e": {"C1": 0.52, "C2": -0.72, "C3": 0.49, "C4": -0.01, "C5": 0.49, "C6": -0.04, "C7": 0.48, "C8": -0.03, "C9": -0.03, "C10": -0.04, "C11": 0.06, "C12": -0.03, "H1": 0.04, "H2": 0.02, "H3": 0.01, "H4": 0.03, "H5": 0.02, "H6": 0.06, "H7": 0.06, "H8": 0.05, "H9": 0.05, "H10": 0.02, "H11": 0.12, "H12": 0.02, "O1": -1.15, "O2": -1.37, "O3": -1.37}, "mean_basin_volumes_Å3": {"C": 9.8, "H": 6.4, "B": 2.4, "O": 15.8}}, "structure": {"cell": {"a": 5.811, "b": 6.019, "c": 15.267, "alpha": 81.56, "beta": 88.64, "gamma": 69.23}, "sites": [["C", "2i", 0.0053, 0.4147, 0.2927], ["C", "2i", 0.0185, 0.0797, 0.1797], ["C", "2i", 0.1194, 0.3005, 0.9639], ["C", "2i", 0.1192, 0.0881, 0.5835], ["C", "2i", 0.1335, 0.5804, 0.0503], ["C", "2i", 0.2007, 0.7358, 0.8062], ["C", "2i", 0.2043, 0.2508, 0.6302], ["C", "2i", 0.2099, 0.5683, 0.7514], ["C", "2i", 0.229, 0.2377, 0.2765], ["C", "2i", 0.2345, 0.075, 0.2207], ["C", "2i", 0.2649, 0.3751, 0.0146], ["C", "2i", 0.375, 0.3469, 0.573], ["H", "2i", -0.0108, 0.0263, 0.6231], ["H", "2i", 0.0321, 0.1835, 0.5195], ["H", "2i", 0.277, 0.9316, 0.5714], ["H", "2i", 0.2886, 0.4264, 0.5075], ["H", "2i", 0.293, 0.1544, 0.6941], ["H", "2i", 0.3709, 0.7216, 0.8382], ["H", "2i", 0.385, 0.4308, 0.7426], ["H", "2i", 0.3953, 0.2334, 0.3086], ["H", "2i", 0.4095, 0.9423, 0.2071], ["H", "2i", 0.4234, 0.4809, 0.6014], ["H", "2i", 0.4607, 0.2792, 0.0251], ["H", "2i", 0.454, 0.801, 0.4349], ["B", "2i", 0.0179, 0.8935, 0.1217], ["O", "2i", 0.0179, 0.5574, 0.3516], ["O", "2i", 0.1943, 0.104, 0.9201], ["O", "2i", 0.2218, 0.6993, 0.1039]], "relaxed_in": "r²SCAN+rVV10", "starting_structure": "a measured one from the Crystallography Open Database"}, "ground_state": {"method": "r²SCAN+rVV10", "program": "our DFT code", "energy_above_hull_meV_per_atom": 208, "magnetic_order": "none"}, "notes_on_the_results": {"notes": ["The remaining notes are on the crystal's structure and ground state.", "Its volume ends 5% smaller than in the measured structure from which it began. The calculation leaves out thermal and zero-point expansion."]}, "run_times": {"this_property": ["Our DFT code, r²SCAN+rVV10 single point with Bader charges (56 atoms, 84 k-points): 43 s on 16 vCPUs (Intel Xeon)."]}}